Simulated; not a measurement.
{"material": "amorphous P₀.₈Sc₀.₂O₂.₃ on InP", "family": "amorphous insulators on silicon, germanium and other cubic channels", "design": {"channel": "InP", "host": "P", "guest": "Sc", "share": 0.2, "nitrogen": 0}, "what": "one periodic stack of amorphous P₀.₈Sc₀.₂O₂.₃ and InP(001), with two interfaces", "formula": "In48Sc9O118P77", "method": "A stack is periodic, with two abrupt interfaces on InP(001), and has no native oxide, interlayer, hydrogen or fixed charge. Both of the channel's faces end in In. The insulator has just enough extra anions to take the electrons of the faces' cut bonds. The insulator was melted and quenched between the faces by the learned potential PET-MAD, with every mass set to 25 u, under restraints that keep the channel whole, its back bonds free of anions, the anions apart and the film unpolarised. Then r²SCAN relaxed it for up to about eight steps at one k-point, with the channel's inner planes held, and lined up the two sides by the potentials at their atoms. The insulator's edges are medians over 5 cells of the glass alone, which PET-MAD quenched and r²SCAN relaxed. They are from PBE0 with 1/ε∞ of exact exchange, in one snapshot of PET-MAD's zero-point and 300 K vibrations. The channel's edges are HSE06's at r²SCAN's lattice, with the valence edge raised as spin–orbit coupling raises r²SCAN's. The code is our DFT code, but for the channel's lattice and spin–orbit shift and the glass's ε∞, which are VASP's.", "check_against_measurements": {"summary": "This method failed its check, against internal photoemission from one group on 12 channels and photoemission from seven groups on silicon. Between channels, a change in the insulator's conduction edge over the channel's valence edge was 0.68 eV off (root mean square), where 0.5 was allowed and predicting no change gives 0.70. A change of insulator was 0.69 eV off for electrons, against 0.64, and 0.87 for holes, against 0.92. Without silica, both were about twice as far off as predicting no change. Against internal photoemission, the conduction edges of insulators other than silica lay 0.5 eV too low on silicon, on average, and 0.5 eV too high on germanium. Barriers for holes were 0.7 eV too high on average, and Al₂O₃'s and HfO₂'s on silicon 0.9 to 2.3 eV too high. Nine of the alloy channels weren't compared, SiGe among them. The channel's gap, which the barrier for electrons subtracts, is unchecked, as are the density, the permittivity and the bonds.", "properties": {}}, "caveats": ["The potential feels no long-range field, and it sets where the ions near the interface end up, and so the interface's dipole. Melting eight pairs again in r²SCAN moved their mean barriers by up to 0.7 eV, and the standard errors leave that out.", "A stack has a gap if r²SCAN gives it over 0.3 eV at its one k-point. The others are averaged in, and the mean is unsound if they are the majority.", "By our own rule, a cell is partly crystallised if its cations' strongest Bragg peak is over half a perfect crystal's. Glassy ones have 0.15 to 0.4 of it, and some lie between.", "The hybrid's gaps of these glasses can miss those of real films by about 2 eV either way. Silica's is 9.9 eV against a measured 8.9 (Afanas'ev and Stesmans, 2000)."], "this_stack": {"electron_barrier_ev": 4.798, "hole_barrier_ev": 2.728, "r2scan_gap_at_one_k_point_ev": 0.194}, "mean_of_all_stacks": {"electron_barrier_ev": 4.974, "hole_barrier_ev": 2.552, "percent_with_a_gap": 70.0}, "partly_crystallised": false, "strongest_bragg_peak_of_the_cations": 0.165, "mean_atom_of_the_channel_faces": {"bonds_to_insulator_anions": 3.0, "bonds_to_insulator_cations": 0.125, "bonds_along_the_face": 0.0, "share_with_under_four_bonds": 0.0}, "largest_force_left_ev_angstrom": 0.296, "quench_ps": 13.8, "structure_from_learned_potential": {"lattice_angstrom": [[11.81, 0.0, 0.0], [0.0, 11.81, 0.0], [0.0, 0.0, 37.805]], "sites_fractional": [["In", 0.0076, 0.0016, 0.3958], ["In", 0.2617, 0.2602, 0.3713], ["In", 0.9995, 0.4983, 0.3846], ["In", 0.241, 0.7308, 0.3999], ["In", 0.5497, 0.0192, 0.3927], ["In", 0.7578, 0.2441, 0.4095], ["In", 0.5166, 0.5186, 0.3893], ["In", 0.7329, 0.7345, 0.3892], ["P", 0.1196, 0.3839, 0.3419], ["P", 0.3909, 0.1124, 0.3505], ["P", 0.1363, 0.8772, 0.3551], ["P", 0.3745, 0.634, 0.3512], ["P", 0.6297, 0.3677, 0.3543], ["P", 0.8776, 0.1326, 0.3589], ["P", 0.6365, 0.8806, 0.3492], ["P", 0.8698, 0.6278, 0.347], ["In", 0.9918, 0.2437, 0.3121], ["In", 0.2523, 0.9972, 0.313], ["In", 0.0049, 0.7575, 0.3141], ["In", 0.2596, 0.5113, 0.3106], ["In", 0.5071, 0.2547, 0.3133], ["In", 0.7611, 0.0093, 0.3135], ["In", 0.5019, 0.755, 0.3129], ["In", 0.7427, 0.4935, 0.3131], ["P", 0.125, 0.125, 0.2733], ["P", 0.375, 0.375, 0.2733], ["P", 0.125, 0.625, 0.2733], ["P", 0.375, 0.875, 0.2733], ["P", 0.625, 0.125, 0.2733], ["P", 0.875, 0.375, 0.2733], ["P", 0.625, 0.625, 0.2733], ["P", 0.875, 0.875, 0.2733], ["In", 0.0, 0.0, 0.2343], ["In", 0.25, 0.25, 0.2343], ["In", 0.0, 0.5, 0.2343], ["In", 0.25, 0.75, 0.2343], ["In", 0.5, 0.0, 0.2343], ["In", 0.75, 0.25, 0.2343], ["In", 0.5, 0.5, 0.2343], ["In", 0.75, 0.75, 0.2343], ["P", 0.125, 0.375, 0.1952], ["P", 0.375, 0.125, 0.1952], ["P", 0.125, 0.875, 0.1952], ["P", 0.375, 0.625, 0.1952], ["P", 0.625, 0.375, 0.1952], ["P", 0.875, 0.125, 0.1952], ["P", 0.625, 0.875, 0.1952], ["P", 0.875, 0.625, 0.1952], ["In", 0.0, 0.25, 0.1562], ["In", 0.25, 0.0, 0.1562], ["In", 0.0, 0.75, 0.1562], ["In", 0.25, 0.5, 0.1562], ["In", 0.5, 0.25, 0.1562], ["In", 0.75, 0.0, 0.1562], ["In", 0.5, 0.75, 0.1562], ["In", 0.75, 0.5, 0.1562], ["P", 0.125, 0.125, 0.1171], ["P", 0.375, 0.375, 0.1171], ["P", 0.125, 0.625, 0.1171], ["P", 0.375, 0.875, 0.1171], ["P", 0.625, 0.125, 0.1171], ["P", 0.875, 0.375, 0.1171], ["P", 0.625, 0.625, 0.1171], ["P", 0.875, 0.875, 0.1171], ["In", 0.9997, 0.997, 0.0781], ["In", 0.2498, 0.2519, 0.0789], ["In", 0.9935, 0.5064, 0.0775], ["In", 0.2463, 0.7507, 0.0762], ["In", 0.5055, 0.9923, 0.0782], ["In", 0.7427, 0.2562, 0.0788], ["In", 0.4948, 0.5033, 0.0783], ["In", 0.7596, 0.7436, 0.0764], ["P", 0.1138, 0.3698, 0.0402], ["P", 0.3829, 0.1287, 0.0429], ["P", 0.1211, 0.8768, 0.036], ["P", 0.3696, 0.6229, 0.0371], ["P", 0.6167, 0.3779, 0.0392], ["P", 0.8583, 0.1144, 0.0437], ["P", 0.6374, 0.8759, 0.0394], ["P", 0.8882, 0.629, 0.0341], ["In", 0.9801, 0.2388, 0.007], ["In", 0.2443, 0.0219, 0.0035], ["In", 0.0141, 0.7851, 0.9822], ["In", 0.2575, 0.4691, 0.002], ["In", 0.5252, 0.2171, 0.9995], ["In", 0.7529, 0.0135, 0.9911], ["In", 0.5332, 0.7306, 0.0021], ["In", 0.7364, 0.5128, 0.9997], ["O", 0.2157, 0.0552, 0.7085], ["O", 0.1048, 0.2011, 0.5592], ["O", 0.0283, 0.6795, 0.8136], ["O", 0.7525, 0.3498, 0.7398], ["O", 0.323, 0.0296, 0.8712], ["P", 0.0957, 0.2781, 0.7617], ["O", 0.6543, 0.621, 0.6842], ["O", 0.5801, 0.2353, 0.8087], ["O", 0.9945, 0.3289, 0.782], ["O", 0.2795, 0.2583, 0.9128], ["O", 0.8973, 0.1637, 0.7217], ["O", 0.2057, 0.3351, 0.7792], ["O", 0.7562, 0.7502, 0.4428], ["O", 0.8945, 0.075, 0.9569], ["P", 0.0207, 0.0537, 0.951], ["O", 0.0361, 0.8425, 0.859], ["O", 0.735, 0.224, 0.6849], ["O", 0.0636, 0.4084, 0.4292], ["O", 0.869, 0.971, 0.8775], ["Sc", 0.6069, 0.7433, 0.8775], ["O", 0.3087, 0.9979, 0.7761], ["P", 0.0139, 0.7606, 0.4311], ["O", 0.4911, 0.2843, 0.867], ["O", 0.7612, 0.0004, 0.7362], ["P", 0.335, 0.2352, 0.9483], ["P", 0.3292, 0.0327, 0.6922], ["O", 0.4699, 0.2379, 0.9455], ["O", 0.9324, 0.2413, 0.662], ["O", 0.7239, 0.8343, 0.8471], ["Sc", 0.5783, 0.339, 0.9095], ["Sc", 0.1918, 0.1446, 0.8814], ["Sc", 0.8567, 0.4161, 0.7755], ["O", 0.9389, 0.2949, 0.5572], ["P", 0.0963, 0.7728, 0.6993], ["O", 0.0854, 0.2568, 0.4749], ["O", 0.4939, 0.8869, 0.8692], ["O", 0.7266, 0.2408, 0.9191], ["O", 0.4511, 0.6766, 0.686], ["O", 0.829, 0.552, 0.4574], ["O", 0.738, 0.7672, 0.9142], ["O", 0.687, 0.3965, 0.958], ["Sc", 0.6493, 0.1032, 0.7846], ["O", 0.0314, 0.494, 0.6812], ["O", 0.3671, 0.7952, 0.4315], ["O", 0.5238, 0.7235, 0.4706], ["P", 0.7797, 0.9461, 0.8445], ["Sc", 0.8473, 0.8991, 0.6971], ["O", 0.3546, 0.2364, 0.6075], ["P", 0.982, 0.1664, 0.4695], ["O", 0.1204, 0.4216, 0.5495], ["O", 0.0289, 0.6714, 0.7187], ["O", 0.5458, 0.7149, 0.4048], ["P", 0.2527, 0.3452, 0.8189], ["O", 0.212, 0.6464, 0.8972], ["P", 0.8557, 0.165, 0.6819], ["O", 0.34, 0.3991, 0.3953], ["O", 0.8295, 0.1299, 0.7822], ["O", 0.0233, 0.0643, 0.4489], ["O", 0.5431, 0.4387, 0.8228], ["O", 0.5593, 0.0319, 0.9742], ["O", 0.0539, 0.9286, 0.9505], ["O", 0.0048, 0.846, 0.6834], ["O", 0.9345, 0.8449, 0.4121], ["P", 0.4782, 0.9385, 0.9615], ["O", 0.2234, 0.2657, 0.6618], ["O", 0.3799, 0.9113, 0.986], ["O", 0.8826, 0.2231, 0.4526], ["O", 0.3121, 0.3192, 0.9786], ["O", 0.0677, 0.3435, 0.6111], ["O", 0.4128, 0.8427, 0.7443], ["P", 0.9609, 0.566, 0.7049], ["O", 0.198, 0.5151, 0.9506], ["O", 0.4534, 0.4551, 0.9238], ["O", 0.9116, 0.5178, 0.738], ["P", 0.5491, 0.7506, 0.5137], ["P", 0.7623, 0.4764, 0.4301], ["O", 0.7536, 0.4618, 0.8148], ["O", 0.4024, 0.6724, 0.8627], ["O", 0.5412, 0.8289, 0.9544], ["O", 0.7062, 0.0432, 0.8347], ["P", 0.7564, 0.2826, 0.9559], ["O", 0.1654, 0.8311, 0.7285], ["P", 0.5005, 0.3122, 0.8283], ["P", 0.1417, 0.3202, 0.4429], ["O", 0.7686, 0.7925, 0.6605], ["O", 0.9634, 0.9819, 0.7461], ["O", 0.6883, 0.5585, 0.4086], ["Sc", 0.0747, 0.334, 0.6665], ["P", 0.9762, 0.1663, 0.5514], ["P", 0.0929, 0.7792, 0.8234], ["O", 0.6954, 0.38, 0.4451], ["O", 0.6114, 0.1913, 0.738], ["O", 0.421, 0.3169, 0.6675], ["O", 0.9071, 0.6916, 0.9488], ["O", 0.5034, 0.5004, 0.6585], ["O", 0.2035, 0.247, 0.8401], ["P", 0.4794, 0.5702, 0.9384], ["O", 0.3836, 0.3065, 0.8093], ["P", 0.7618, 0.6973, 0.687], ["Sc", 0.1456, 0.9914, 0.7575], ["O", 0.3637, 0.6472, 0.9421], ["P", 0.8205, 0.6845, 0.4706], ["O", 0.5188, 0.5649, 0.977], ["O", 0.3407, 0.9171, 0.6751], ["P", 0.417, 0.9643, 0.7576], ["O", 0.4369, 0.5015, 0.4413], ["P", 0.0697, 0.334, 0.5713], ["P", 0.8653, 0.0649, 0.7499], ["P", 0.3919, 0.9354, 0.887], ["O", 0.6703, 0.435, 0.8759], ["P", 0.6727, 0.2804, 0.7179], ["O", 0.7087, 0.6731, 0.9742], ["O", 0.249, 0.4598, 0.833], ["O", 0.6081, 0.3302, 0.6312], ["O", 0.8423, 0.0467, 0.6686], ["O", 0.4285, 0.9797, 0.9245], ["P", 0.3357, 0.2359, 0.6453], ["O", 0.0949, 0.3103, 0.7231], ["P", 0.978, 0.9597, 0.8522], ["O", 0.1148, 0.8771, 0.7991], ["Sc", 0.3296, 0.7763, 0.702], ["O", 0.5474, 0.8728, 0.5191], ["P", 0.4946, 0.7871, 0.4351], ["O", 0.8933, 0.94, 0.8194], ["O", 0.1282, 0.8118, 0.439], ["O", 0.6391, 0.618, 0.8425], ["O", 0.3015, 0.1162, 0.9599], ["O", 0.174, 0.225, 0.4177], ["P", 0.3191, 0.4682, 0.4298], ["O", 0.239, 0.566, 0.4243], ["O", 0.6231, 0.1469, 0.4163], ["O", 0.5923, 0.3665, 0.6989], ["O", 0.8511, 0.4203, 0.4054], ["O", 0.1732, 0.7256, 0.9587], ["O", 0.3703, 0.1163, 0.6632], ["O", 0.1839, 0.72, 0.6753], ["O", 0.9526, 0.7194, 0.4661], ["O", 0.0686, 0.113, 0.9184], ["O", 0.0372, 0.6568, 0.4077], ["O", 0.7826, 0.7501, 0.7227], ["O", 0.2164, 0.7456, 0.8393], ["P", 0.6582, 0.4922, 0.8403], ["O", 0.8777, 0.3124, 0.967], ["O", 0.2554, 0.3799, 0.4564], ["O", 0.5566, 0.6369, 0.9152], ["P", 0.7885, 0.7477, 0.9505], ["O", 0.4242, 0.0429, 0.722], ["O", 0.0572, 0.0557, 0.8506], ["P", 0.538, 0.3731, 0.6595], ["O", 0.5567, 0.6824, 0.6261], ["O", 0.1032, 0.152, 0.769], ["P", 0.2915, 0.7189, 0.8716], ["O", 0.9239, 0.0752, 0.5709], ["O", 0.8613, 0.608, 0.6796], ["O", 0.8134, 0.8596, 0.9709], ["O", 0.3017, 0.8343, 0.8939], ["P", 0.2306, 0.6324, 0.939], ["O", 0.7033, 0.1972, 0.9834], ["O", 0.5237, 0.9924, 0.7779], ["O", 0.5462, 0.9052, 0.435], ["O", 0.7825, 0.6919, 0.507], ["O", 0.9623, 0.1361, 0.5092], ["P", 0.5381, 0.6309, 0.6603], ["O", 0.0827, 0.1092, 0.9845]]}, "structure_after_r2scan": {"lattice_angstrom": [[11.81, 0.0, 0.0], [0.0, 11.81, 0.0], [0.0, 0.0, 37.805]], "sites_fractional": [["In", 0.0127, 0.9896, 0.3977], ["In", 0.2619, 0.2624, 0.374], ["In", 0.9968, 0.492, 0.3882], ["In", 0.2348, 0.7278, 0.402], ["In", 0.5435, 0.023, 0.3913], ["In", 0.7741, 0.2275, 0.4182], ["In", 0.5112, 0.5305, 0.3964], ["In", 0.7363, 0.7381, 0.3939], ["P", 0.1199, 0.3849, 0.3444], ["P", 0.3852, 0.1119, 0.3513], ["P", 0.136, 0.87, 0.3549], ["P", 0.3737, 0.6335, 0.3521], ["P", 0.6047, 0.3889, 0.3514], ["P", 0.8841, 0.1275, 0.361], ["P", 0.6388, 0.8779, 0.3512], ["P", 0.8674, 0.6252, 0.3507], ["In", 0.9936, 0.244, 0.3132], ["In", 0.2492, 0.9955, 0.3129], ["In", 0.9996, 0.7517, 0.3146], ["In", 0.2583, 0.5097, 0.3111], ["In", 0.5016, 0.2496, 0.3129], ["In", 0.7622, 0.0082, 0.3149], ["In", 0.5035, 0.755, 0.3136], ["In", 0.7455, 0.4965, 0.3133], ["P", 0.125, 0.125, 0.2733], ["P", 0.375, 0.375, 0.2733], ["P", 0.125, 0.625, 0.2733], ["P", 0.375, 0.875, 0.2733], ["P", 0.625, 0.125, 0.2733], ["P", 0.875, 0.375, 0.2733], ["P", 0.625, 0.625, 0.2733], ["P", 0.875, 0.875, 0.2733], ["In", 0.0, 0.0, 0.2343], ["In", 0.25, 0.25, 0.2343], ["In", 0.0, 0.5, 0.2343], ["In", 0.25, 0.75, 0.2343], ["In", 0.5, 0.0, 0.2343], ["In", 0.75, 0.25, 0.2343], ["In", 0.5, 0.5, 0.2343], ["In", 0.75, 0.75, 0.2343], ["P", 0.125, 0.375, 0.1952], ["P", 0.375, 0.125, 0.1952], ["P", 0.125, 0.875, 0.1952], ["P", 0.375, 0.625, 0.1952], ["P", 0.625, 0.375, 0.1952], ["P", 0.875, 0.125, 0.1952], ["P", 0.625, 0.875, 0.1952], ["P", 0.875, 0.625, 0.1952], ["In", 0.0, 0.25, 0.1562], ["In", 0.25, 0.0, 0.1562], ["In", 0.0, 0.75, 0.1562], ["In", 0.25, 0.5, 0.1562], ["In", 0.5, 0.25, 0.1562], ["In", 0.75, 0.0, 0.1562], ["In", 0.5, 0.75, 0.1562], ["In", 0.75, 0.5, 0.1562], ["P", 0.125, 0.125, 0.1171], ["P", 0.375, 0.375, 0.1171], ["P", 0.125, 0.625, 0.1171], ["P", 0.375, 0.875, 0.1171], ["P", 0.625, 0.125, 0.1171], ["P", 0.875, 0.375, 0.1171], ["P", 0.625, 0.625, 0.1171], ["P", 0.875, 0.875, 0.1171], ["In", 0.0005, 0.9965, 0.0777], ["In", 0.2503, 0.2518, 0.0786], ["In", 0.9934, 0.5065, 0.0771], ["In", 0.2463, 0.7509, 0.076], ["In", 0.5064, 0.992, 0.078], ["In", 0.7418, 0.2577, 0.0786], ["In", 0.4944, 0.5036, 0.0778], ["In", 0.7608, 0.7426, 0.076], ["P", 0.115, 0.3706, 0.0394], ["P", 0.3871, 0.1322, 0.0428], ["P", 0.1243, 0.8794, 0.0353], ["P", 0.3693, 0.6239, 0.0362], ["P", 0.6189, 0.3814, 0.0383], ["P", 0.8594, 0.1162, 0.0435], ["P", 0.6418, 0.8785, 0.0392], ["P", 0.8902, 0.6303, 0.0332], ["In", 0.9805, 0.2403, 0.006], ["In", 0.2485, 0.0276, 0.0032], ["In", 0.0218, 0.791, 0.9808], ["In", 0.2569, 0.471, 0.0009], ["In", 0.5279, 0.2238, 0.9988], ["In", 0.7571, 0.0189, 0.9906], ["In", 0.5305, 0.7373, 0.0024], ["In", 0.7341, 0.5205, 0.9981], ["O", 0.2127, 0.0627, 0.7043], ["O", 0.1219, 0.1761, 0.5631], ["O", 0.049, 0.6837, 0.8124], ["O", 0.77, 0.3416, 0.7404], ["O", 0.3321, 0.0415, 0.872], ["P", 0.1042, 0.2819, 0.7606], ["O", 0.6554, 0.6143, 0.6737], ["O", 0.5848, 0.2422, 0.8066], ["O", 0.9988, 0.3284, 0.7802], ["O", 0.2848, 0.266, 0.9125], ["O", 0.9176, 0.1461, 0.7159], ["O", 0.2085, 0.349, 0.7784], ["O", 0.7489, 0.7368, 0.4486], ["O", 0.902, 0.082, 0.9563], ["P", 0.028, 0.0599, 0.9503], ["O", 0.047, 0.8477, 0.8571], ["O", 0.7509, 0.225, 0.684], ["O", 0.0541, 0.3988, 0.4336], ["O", 0.8775, 0.9761, 0.8758], ["Sc", 0.6127, 0.7497, 0.8768], ["O", 0.3209, 0.0, 0.7696], ["P", 0.0077, 0.7569, 0.4327], ["O", 0.4947, 0.2919, 0.8647], ["O", 0.7862, 0.9793, 0.7227], ["P", 0.3419, 0.2404, 0.9475], ["P", 0.322, 0.0386, 0.6857], ["O", 0.4763, 0.2405, 0.9439], ["O", 0.9481, 0.2517, 0.6611], ["O", 0.7315, 0.8401, 0.8458], ["Sc", 0.5849, 0.3416, 0.9077], ["Sc", 0.1976, 0.155, 0.8803], ["Sc", 0.8673, 0.425, 0.774], ["O", 0.9523, 0.2641, 0.5618], ["P", 0.0954, 0.7811, 0.694], ["O", 0.0887, 0.2454, 0.4783], ["O", 0.5049, 0.9011, 0.8697], ["O", 0.7321, 0.2453, 0.9183], ["O", 0.4546, 0.6834, 0.6756], ["O", 0.8389, 0.5418, 0.4553], ["O", 0.7428, 0.7792, 0.9136], ["O", 0.6916, 0.4018, 0.9566], ["Sc", 0.6492, 0.1082, 0.7827], ["O", 0.0435, 0.499, 0.6796], ["O", 0.3625, 0.807, 0.4295], ["O", 0.5054, 0.7462, 0.4747], ["P", 0.7884, 0.9512, 0.8427], ["Sc", 0.842, 0.8977, 0.6783], ["O", 0.3634, 0.2685, 0.606], ["P", 0.991, 0.1494, 0.4744], ["O", 0.1272, 0.3929, 0.5468], ["O", 0.0216, 0.6832, 0.7128], ["O", 0.5455, 0.7159, 0.4099], ["P", 0.2599, 0.3559, 0.8175], ["O", 0.2276, 0.6557, 0.897], ["P", 0.8708, 0.1677, 0.6774], ["O", 0.3439, 0.3966, 0.3997], ["O", 0.8191, 0.1096, 0.7729], ["O", 0.0291, 0.0541, 0.4506], ["O", 0.5503, 0.4459, 0.8208], ["O", 0.5647, 0.0371, 0.9756], ["O", 0.0618, 0.935, 0.9496], ["O", 0.0071, 0.8575, 0.6775], ["O", 0.923, 0.8369, 0.4134], ["P", 0.4842, 0.9447, 0.9619], ["O", 0.258, 0.3065, 0.665], ["O", 0.3849, 0.9173, 0.9861], ["O", 0.8829, 0.2044, 0.4621], ["O", 0.324, 0.325, 0.9784], ["O", 0.091, 0.3303, 0.6114], ["O", 0.4186, 0.8484, 0.7343], ["P", 0.9643, 0.5698, 0.7009], ["O", 0.2063, 0.5206, 0.949], ["O", 0.4651, 0.4596, 0.9242], ["O", 0.9179, 0.5237, 0.7349], ["P", 0.5658, 0.7763, 0.5143], ["P", 0.7614, 0.4649, 0.4311], ["O", 0.761, 0.4689, 0.8129], ["O", 0.4185, 0.6864, 0.8636], ["O", 0.5458, 0.8347, 0.9546], ["O", 0.7153, 0.0485, 0.8325], ["P", 0.761, 0.2883, 0.955], ["O", 0.1669, 0.8366, 0.7231], ["P", 0.5056, 0.3202, 0.826], ["P", 0.1384, 0.314, 0.4461], ["O", 0.7795, 0.771, 0.6451], ["O", 0.9801, 0.9797, 0.7496], ["O", 0.6854, 0.5488, 0.4112], ["Sc", 0.0941, 0.3403, 0.6665], ["P", 0.9943, 0.1375, 0.5559], ["P", 0.109, 0.7862, 0.822], ["O", 0.6992, 0.37, 0.4488], ["O", 0.6195, 0.1929, 0.7349], ["O", 0.4654, 0.2855, 0.6659], ["O", 0.9144, 0.7015, 0.9469], ["O", 0.4951, 0.49, 0.6595], ["O", 0.2113, 0.2579, 0.8389], ["P", 0.4918, 0.5746, 0.9386], ["O", 0.3893, 0.3155, 0.8068], ["P", 0.7641, 0.6887, 0.6754], ["Sc", 0.1531, 0.9952, 0.7547], ["O", 0.3752, 0.6504, 0.9434], ["P", 0.822, 0.6681, 0.4736], ["O", 0.5319, 0.57, 0.9774], ["O", 0.3308, 0.9227, 0.6687], ["P", 0.4247, 0.969, 0.7485], ["O", 0.4296, 0.5036, 0.447], ["P", 0.0844, 0.311, 0.5721], ["P", 0.8749, 0.0471, 0.7427], ["P", 0.4021, 0.9478, 0.8875], ["O", 0.6775, 0.4367, 0.8737], ["P", 0.6885, 0.2806, 0.7167], ["O", 0.7175, 0.6825, 0.9733], ["O", 0.2601, 0.4697, 0.8322], ["O", 0.6416, 0.356, 0.6304], ["O", 0.8518, 0.0589, 0.658], ["O", 0.438, 0.9904, 0.9251], ["P", 0.3522, 0.2524, 0.6438], ["O", 0.1028, 0.3127, 0.7219], ["P", 0.9873, 0.9641, 0.8507], ["O", 0.1314, 0.8839, 0.798], ["Sc", 0.3307, 0.7781, 0.694], ["O", 0.6041, 0.894, 0.5142], ["P", 0.4887, 0.798, 0.4368], ["O", 0.9027, 0.9444, 0.8179], ["O", 0.1184, 0.8172, 0.4396], ["O", 0.6471, 0.6228, 0.8423], ["O", 0.3064, 0.123, 0.9595], ["O", 0.1733, 0.2229, 0.42], ["P", 0.3149, 0.4658, 0.4334], ["O", 0.2341, 0.562, 0.426], ["O", 0.6266, 0.1641, 0.4033], ["O", 0.6153, 0.3743, 0.698], ["O", 0.8441, 0.4041, 0.4049], ["O", 0.185, 0.7307, 0.9588], ["O", 0.3502, 0.1202, 0.6546], ["O", 0.1806, 0.724, 0.6701], ["O", 0.9506, 0.7138, 0.4679], ["O", 0.0772, 0.12, 0.918], ["O", 0.038, 0.654, 0.4097], ["O", 0.7763, 0.7556, 0.7089], ["O", 0.2324, 0.7576, 0.8395], ["P", 0.6656, 0.4973, 0.8386], ["O", 0.8821, 0.3187, 0.9662], ["O", 0.2497, 0.3783, 0.4596], ["O", 0.5677, 0.6418, 0.9153], ["P", 0.7953, 0.7565, 0.9494], ["O", 0.4241, 0.0502, 0.7132], ["O", 0.0663, 0.0603, 0.8497], ["P", 0.5612, 0.3742, 0.6585], ["O", 0.5501, 0.6491, 0.615], ["O", 0.1211, 0.1579, 0.7685], ["P", 0.306, 0.7306, 0.8719], ["O", 0.9464, 0.0429, 0.5749], ["O", 0.8624, 0.5952, 0.6745], ["O", 0.8215, 0.8677, 0.9705], ["O", 0.3138, 0.8452, 0.8945], ["P", 0.2423, 0.6383, 0.9387], ["O", 0.7087, 0.2041, 0.9828], ["O", 0.5345, 0.9947, 0.7676], ["O", 0.5435, 0.9147, 0.4349], ["O", 0.7907, 0.6604, 0.5105], ["O", 0.9843, 0.1087, 0.5133], ["P", 0.5348, 0.6186, 0.6518], ["O", 0.0881, 0.1138, 0.9844]]}, "definitions": "The barrier for holes is the channel's valence edge less the insulator's, and that for electrons is the insulator's conduction edge less the channel's. By our own rule, the glass's valence edge passes over one filled level for every 20 anions, which in oxides usually puts it 0.2 to 0.7 eV under the highest, and with nitrogen can put it further. Its conduction edge passes over up to as many empty levels that are spread over fewer than ten atoms.", "run_times": ["r²SCAN and HSE06 on the channel's crystal in our DFT code (8 atoms): 28 s on 16 vCPUs (AMD EPYC).", "melt, quench and vibrations of the glass with PET-MAD, 6 runs (112 atoms): 2,142 to 3,061 s each on 4 vCPUs (AMD EPYC).", "r²SCAN relaxation of the glass in our DFT code, 5 runs (112 atoms): 196 to 743 s each on 16 vCPUs (AMD EPYC, Intel Xeon).", "levels of the glass in our DFT code, once with HSE06 and twice with dielectric-dependent PBE0, 5 runs (112 atoms): 290 to 446 s each on 16 vCPUs (AMD EPYC, Intel Xeon).", "r²SCAN relaxation of the glass in our DFT code, with no result: 1,686 s on 16 vCPUs (Intel Xeon).", "melt and quench of the insulator on the channel with PET-MAD, 10 runs (252 atoms): 598 to 1,652 s each on 16 vCPUs (AMD EPYC, Intel Xeon).", "r²SCAN relaxation of the stack in our DFT code, 10 runs (252 atoms): 284 to 575 s each on 16 vCPUs (AMD EPYC, Intel Xeon)."]}